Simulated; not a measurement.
{"formula": "Zn2SeS", "space_group": "P3m1", "property": "lattice thermal conductivity", "of": {"temperature_K": 600}, "method": {"name": "the phonons' Boltzmann equation with three-phonon, four-phonon and isotope scattering, and wave-like tunnelling between branches, on forces from r²SCAN", "program": "The DFT code, phono3py 4.13 and FourPhonon 1.3, with our own scripts for the force constants", "known_error": "In our test of r²SCAN near 300 K on 44 crystals that are bonded in three dimensions, it lay typically 13% above single crystals' measured values and 50% above polycrystals', and one in ten was off by a factor of 2."}, "notes": ["Se and S are ordered here on sites with like surroundings, over which a real sample may mix them at random. The conductivity is the ordered model's. Scattering by disorder is left out, so the disordered alloy's may be several times lower, above all where it mixes unlike masses.", "The conductivity is a mean over directions, for the perfect lattice as it is at 0 K, whether or not that survives to this temperature.", "The force constants were fitted to the forces in 150 randomly displaced supercells, with Born charges found by perturbation theory with r²SCAN.", "The strongest bonds set the cubic forces' share, which says little of a loosely held atom.", "The carriers' medians are weighted by the heat that each mode carries, and that of the free path needn't be the product of the other two. These medians follow whichever modes still carry the heat, so more scattering can raise them.", "Branches are counted from the lowest at each wavevector.", "The phonons' mesh has 3,971 wavevectors, and a listed mode's share of the heat is that of all its equivalent wavevectors together. The modes nearest Γ also stand for the longer waves that the mesh misses, so their shares, and those of the lowest frequencies, depend on the mesh. The four-phonon rates are sampled at random, so the lifetime and share of a mode that is scattered mostly that way can be far off.", "Tunnelling between branches is in the conductivity, and is left out of the shares of the heat and of the medians. Tunnelling isn't calculated again for any figure in grains, with one isotope or without four-phonon scattering.", "The grains' walls are taken to scatter every phonon.", "Wavevectors q are in the reciprocal axes of the conventional cell.", "The remaining notes are on the crystal's structure and ground state.", "The gap in r²SCAN is typically 20 to 30% too narrow, by our tests."], "caution": "The crystal's structure or ground state is in some doubt; see the notes after the results.", "values": {"conductivity_W_per_m_K": 7.6, "conductivity_by_axis_W_per_m_K": {"a": 7.6, "b": 7.6, "c": 7.7}, "isotopically_pure_conductivity_W_per_m_K": 7.8, "conductivity_in_100_nm_grains_W_per_m_K": 3.9, "lattice_thermal_diffusivity_mm2_per_s": 4.0, "isochoric_heat_capacity_MJ_per_m3_K": 1.92, "heat_carriers": {"median_free_path_nm": 110, "median_speed_km_per_s": 2.4, "median_lifetime_ps": 34, "percent_of_heat_capacity_that_carries_half_the_heat": 0.6}, "frequency_below_which_heat_is_carried_cm-1": {"50%": 42, "90%": 92}, "percent_of_heat_by_frequency_cm-1": {"0 to 20": 12, "20 to 40": 36, "40 to 60": 22, "60 to 80": 16, "80 to 100": 6, "100 to 120": 3, "over 120": 4}, "percent_of_heat_by_branch": {"1": 30, "2": 32, "3": 23, "4": 4, "5": 10, "6": 1, "7 to 12": 0}, "modes_that_carry_the_most_heat": [{"branch": 3, "at": "q = (1/19, 0, 0)", "equivalent_wavevectors": 6, "frequency_cm-1": 26, "speed_km_per_s": 4.9, "lifetime_ps": 100, "percent_of_heat": 4.6}, {"branch": 2, "at": "q = (1/19, 0, 0)", "equivalent_wavevectors": 6, "frequency_cm-1": 13, "speed_km_per_s": 2.5, "lifetime_ps": 340, "percent_of_heat": 3.7}, {"branch": 3, "at": "q = (0, 1/19, 1/11)", "equivalent_wavevectors": 6, "frequency_cm-1": 34, "speed_km_per_s": 4.7, "lifetime_ps": 100, "percent_of_heat": 3.5}, {"branch": 3, "at": "q = (1/19, 0, 1/11)", "equivalent_wavevectors": 6, "frequency_cm-1": 33, "speed_km_per_s": 4.6, "lifetime_ps": 85, "percent_of_heat": 2.8}, {"branch": 2, "at": "q = (1/19, 0, 1/11)", "equivalent_wavevectors": 6, "frequency_cm-1": 20, "speed_km_per_s": 3.0, "lifetime_ps": 180, "percent_of_heat": 2.6}, {"branch": 1, "at": "q = (1/19, 0, 1/11)", "equivalent_wavevectors": 6, "frequency_cm-1": 18, "speed_km_per_s": 2.4, "lifetime_ps": 270, "percent_of_heat": 2.5}, {"branch": 2, "at": "q = (0, 1/19, 1/11)", "equivalent_wavevectors": 6, "frequency_cm-1": 20, "speed_km_per_s": 3.0, "lifetime_ps": 140, "percent_of_heat": 2.0}, {"branch": 1, "at": "q = (0, 1/19, 1/11)", "equivalent_wavevectors": 6, "frequency_cm-1": 17, "speed_km_per_s": 2.4, "lifetime_ps": 220, "percent_of_heat": 1.9}], "heat_capacity_weighted_anharmonic_linewidth_percent_of_frequency": 3.9, "cubic_forces_at_classical_thermal_displacements_percent_of_harmonic": 30, "four_phonon_percent_of_heat_carrying_phonons_scattering": 24, "tunnelling_percent_of_conductivity": 1}, "structure": {"cell": {"a": 3.903, "c": 6.411}, "sites": [["Zn", "1a", 0, 0, 0], ["Zn", "1b", "1/3", "2/3", 0.4775], ["Se", "1a", 0, 0, 0.6166], ["S", "1b", "1/3", "2/3", 0.1136]], "relaxed_in": "r²SCAN", "starting_structure": "a calculated one from the Open Quantum Materials Database"}, "ground_state": {"method": "r²SCAN", "program": "dft", "energy_above_hull_meV_per_atom": 16, "magnetic_order": "none"}, "notes_on_the_results": {"notes": ["The conductivity would be 35% higher without four-phonon scattering, and 2% lower in the relaxation-time approximation.", "Our own correction for the longest sound waves, which phono3py's mesh samples poorly, gives 12% of the conductivity.", "A separate calculation of its harmonic spectrum, by frozen waves, found no imaginary mode at its own wavevectors.", "The remaining notes are on the crystal's structure and ground state.", "Another structure of this formula, one from the Materials Project in space group P-4m2, lies 6 meV per atom below the crystal."]}, "run_times": {"this_property": ["Drawing of randomly displaced supercells: 1 s on 4 vCPUs (AMD EPYC).", "r²SCAN single point, 136 runs: from 10 s (16 atoms, 20 k-points) to 37 s (28 atoms, 15 k-points) on 4 vCPUs, summing to 49 min.", "r²SCAN single point, 18 runs: from 8 s (28 atoms, 18 k-points) to 21 s (32 atoms, 36 k-points) on 16 vCPUs, summing to 3.6 min.", "r²SCAN DFPT permittivity and Born charges with their ground state (4 atoms, 240 k-points, 240-point k-mesh for the density and further k-points of its own for the field's response): 21 s on 4 vCPUs (AMD EPYC).", "phono3py and FourPhonon, phonon Boltzmann transport with three-phonon scattering and randomly sampled four-phonon processes, after a fit of force constants to given forces (4 atoms, 3,971 three-phonon q-points): 5.8 min on 16 vCPUs (AMD EPYC).", "Together these used 5.8 vCPU-hours."]}}